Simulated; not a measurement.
{"formula": "Ga2S3", "space_group": "Cc", "property": "the optical frequencies, with the atoms that move in each", "method": {"name": "lattice dynamics at Γ, starting from the crystal as relaxed in MS2", "program": "VASP 6.6.1", "run_in": "MS2", "as_run": ["VASP calculated the vibrations at Γ from displacements in MS2, for the relaxed crystal."], "in_general": "The harmonic frequencies at the zone centre of the primitive cell are calculated in the ground state's own method and magnetic order, for a metal or an insulator. They leave out the longitudinal shift, anharmonicity and the rest of the zone, so they can't show that a crystal is stable. Against 15 or more crystals' measurements, r²SCAN's and HSE06's highest frequency was typically 2 or 3% off, more if soft. Our DFT code gives the force constants, or VASP the forces on displaced atoms, from which our own scripts take them. The scripts impose the crystal's symmetry and the acoustic sum rule, and find the modes."}, "notes": ["VASP calculated the vibrations at Γ from displacements in MS2, for the relaxed crystal."], "structure": {"cell": {"a": 11.287, "b": 6.47, "c": 7.053, "beta": 121.04}, "sites": [["Ga", "4a", 0, 0.0656, 0], ["Ga", "4a", 0.1594, 0.4023, 0.4904], ["S", "4a", 0.0313, 0.4119, 0.1076], ["S", "4a", 0.2019, 0.0898, 0.6358], ["S", "4a", 0.3631, 0.4139, 0.117]], "relaxed_in": "MS2", "starting_structure": "a measured one from the Crystallography Open Database"}, "values": {"lowest_optical_vibration_at_Γ_in_cm⁻¹": 71, "highest_vibration_at_Γ_without_the_longitudinal_shift_in_cm⁻¹": 407}, "notes_on_the_results": {"notes": ["Optical vibrations at Γ in cm⁻¹, each with the element that has the largest share of its kinetic energy: 71 (55% Ga), 79 (64% Ga), 84 (68% S), 97 (69% Ga), 112 (60% S), 112 (76% Ga), 139 (54% Ga), 143 (67% Ga), 145 (50% Ga), 155 (62% Ga), 169 (53% S), 224 (86% S), 263 (59% Ga), 275 (51% S), 282 (53% S), 307 (72% S), 322 (80% S), 328 (84% S), 329 (79% S), 332 (81% S), 346 (96% S), 349 (94% S), 349 (88% S), 386 (64% S), 386 (68% S), 407 (78% S), 407 (78% S). In a polar crystal these are the transverse frequencies.", "Each element's frequency in cm⁻¹, if one of its atoms moved in every primitive cell, all in step, with the other atoms held, as a root mean square over sites and directions: Ga 209 and S 282. The root mean square of all the frequencies at Γ, with the three acoustic ones as zero, is 255 cm⁻¹."]}, "run_times": {"this_calculation": ["VASP, MS2 forces in one displaced cell for Γ phonons, 30 runs (10 atoms, 72 k-points): 1.8 to 14 min each on 16 vCPUs, summing to 94 min."]}}